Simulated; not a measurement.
{"formula": "Sc3N2", "space_group": "P-3m1", "property": "surface energy and work function", "of": {"face": "(1 0 -1 1)", "termination": "Sc, with N at 0.50 Å beneath it as cut"}, "method": {"name": "r²SCAN on a slab", "program": "dft", "known_error": "In our r²SCAN tests, work functions were 0.2 eV too low on average and up to 0.7 (37 faces of 16 crystals), and five elements' mean surface energies within 21% of measurement; compounds' are untested."}, "notes": ["The surface stress is rough: in our test on one face of a metal, it went from 0.8 to 1.9 N/m with the mesh and the thickness.", "The cut breaks 40.8 Sc–Sc (3.10 to 3.49 Å) and 14.8 Sc–N (2.18 to 2.29 Å) bonds per nm², for the two new faces together.", "The slab is bare and stoichiometric. A learned potential (PET-OMat) chose its cut and starting positions, from which r²SCAN relaxed it. A reconstruction may have been missed, and no other thickness was tried."], "values": {"surface_energy_J_per_m2": 1.65, "work_function_eV": 3.02, "tensile_surface_stress_averaged_over_directions_N_per_m": 1.7, "outer_atoms_move_out_from_slab_middle_A": {"Sc": -0.06}}, "structure": {"cell": {"a": 3.211, "c": 7.921}, "sites": [["Sc", "1a", 0, 0, 0], ["Sc", "2d", "1/3", "2/3", 0.3133], ["N", "2d", "1/3", "2/3", 0.8304]], "relaxed_in": "r²SCAN", "starting_structure": "a calculated one from the Alexandria database", "slab": {"atoms": 30, "thickness_A": 15.7, "surface_cell": {"a": 3.21, "b": 8.55, "gamma": 79.2}}}, "ground_state": {"method": "r²SCAN", "program": "dft", "energy_above_hull_meV_per_atom": 13, "magnetic_order": "none"}, "run_times": {"this_property": ["The learned potential PET-OMat, first guess at the structure, which DFT may not use (5 atoms): 7 s on 4 vCPUs (Intel Xeon).", "The learned potential PET-OMat, screening and relaxations of candidate slabs, 3 runs (at most 112 atoms): from 22 s (1 face) to 1.8 min (14 faces) on 16 vCPUs, summing to 3.1 min.", "r²SCAN relaxation in a fixed cell, 4 runs (cell with vacuum): from 8 s (10 atoms, 144 k-points, 5 steps) to 69 s (30 atoms, 60 k-points, 8 steps) on 16 vCPUs (AMD EPYC), summing to 3.3 min.", "r²SCAN single point, 4 runs: from 12 s (10 atoms, 289 k-points, cell with vacuum) to 50 s (5 atoms, 2,975 k-points) on 4 vCPUs, summing to 2.1 min.", "r²SCAN single point, 4 runs: from 28 s (10 atoms, 1,512 k-points) to 61 s (30 atoms, 119 k-points, cell with vacuum) on 16 vCPUs (AMD EPYC), summing to 3.2 min.", "Together these used 2.7 vCPU-hours.", "These runs were for 4 cuts of its faces together."]}}